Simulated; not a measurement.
{"formula": "NdCoO3", "space_group": "Pnma", "property": "band gap", "method": {"name": "HSE06, without phonons or spin–orbit coupling", "program": "our DFT code", "known_error": "In our tests on eight compounds of Cr, Fe, Co or Ni without moments, HSE06's gap was always wider than the measured one, by 0.5 to 2.3 eV, about as much as it lay above plain r²SCAN's."}, "notes": ["If this gap lies between the filled and the empty d levels of Co, HSE06 may overstate it, since in pyrite it sets such levels over 1 eV farther apart than GW does (Zhang and Jiang, 2021, Front. Chem. 9, 747972).", "Real 4f levels can lie within the gap, and absorb light below it.", "The remaining notes are on the crystal's structure and ground state.", "A real form can lie above another if it is made at high pressure or temperature. DFT can also misrank two forms, as r²SCAN puts rutile above anatase, and hcp Co above bcc.", "Nd is calculated as trivalent, with its 4f electrons held in the core, so their moment and levels are left out. Its PAW file is pslibrary's, regenerated with an added f projector that was set by agreement with VASP."], "caution": "The crystal's structure or ground state is in some doubt; see the notes after the results.", "values": {"band_gap_eV": 2.9, "gap_type": "direct", "valence_top_at": "Γ", "conduction_bottom_at": "Γ", "least_direct_gap_eV": 2.9}, "structure": {"cell": {"a": 5.334, "b": 7.549, "c": 5.354}, "sites": [["Nd", "4c", 0.0349, 0.25, 0.4929], ["Co", "4a", 0, 0, 0], ["O", "4c", 0.4924, 0.25, 0.5703], ["O", "8d", 0.2185, 0.5379, 0.7187]], "relaxed_in": "r²SCAN+U (U = 2.3 eV on Co)", "starting_structure": "a calculated one from the Materials Project"}, "ground_state": {"method": "r²SCAN+U", "program": "our DFT code", "energy_above_hull_meV_per_atom": 7, "band_gap_eV": 1.66, "magnetic_order_without_4f_moments": "none"}, "notes_on_the_results": {"notes": ["The remaining notes are on the crystal's structure and ground state.", "The crystal lies 7 meV per atom above another structure of this formula, one built by analogy with a form of LaCoO₃, in space group R-3c."]}, "run_times": {"this_property": ["Our DFT code, HSE06 single point with band energies (20 atoms, 54 k-points, bands at 8 k-points): 3.9 min on 16 vCPUs (AMD EPYC)."]}}